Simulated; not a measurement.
{"formula": "CaEuPBr", "space_group": "R3m", "property": "relaxed structure and formation energy", "method": {"name": "r²SCAN+rVV10", "program": "dft"}, "notes": ["A learned potential took the relaxation's first steps, and DFT finished it. No distortion of lower symmetry was looked for, except any that an order of spins or orbitals brings, so the crystal may be unstable against one.", "The hull is built from a list of measured and predicted phases of these elements, in the same method. Most of those were relaxed by a learned potential and then loosely by DFT, which in a few left the potential's cell as it was.", "Our list of phases has no other structure of this formula, so none was compared.", "r²SCAN can make the volume of a compound of divalent Eu 5% too small."], "caution": "Some of these results are doubtful; see the notes after them.", "values": {"formation_energy_eV_per_atom": -1.81, "energy_above_hull_meV_per_atom": 8, "cohesive_energy_eV_per_atom": 4.22, "band_gap_eV": 0.0, "states_at_fermi_level_per_eV_per_atom": 0.2, "unenhanced_sommerfeld_coefficient_mJ_per_K2_per_mol_of_atoms": 0.47, "density_g_per_cm3": 4.55, "volume_Å3_per_atom": 27.62, "magnetic_order": "ferromagnetic", "kind_of_order_is_decided_in_this_method": false, "net_moment_μB_per_formula_unit": 7.0, "dimensions_of_bonding": 3, "is_polar": true, "nearest_neighbours_Å": {"Ca–P": 2.84, "Eu–P": 2.9, "Ca–Br": 3.17}, "neighbours": {"Ca": "3 P at 2.84 Å and 3 Br at 3.17 Å [CaP₃Br₃ octahedron, angles 84 to 97°]", "Eu": "3 P at 2.90 Å and 3 Br at 3.22 Å [EuP₃Br₃ octahedron, angles 82 to 94°]", "P": "3 Ca at 2.84 Å and 3 Eu at 2.90 Å", "Br": "3 Ca at 3.17 Å and 3 Eu at 3.22 Å"}, "shortest_distances_of_other_pairs_Å": {"Ca–Eu": 3.85}, "lowest_mixture_of_other_formulas": [{"formula": "Ca2PBr", "space_group": "R-3m", "share_of_atoms": 0.5, "formation_energy_eV_per_atom": -1.808, "structure_is_by_analogy": true}, {"formula": "Eu2PBr", "space_group": "R-3m", "share_of_atoms": 0.5, "formation_energy_eV_per_atom": -1.829, "structure_is_from": "the Materials Project"}], "energy_above_that_mixture_meV_per_atom": 8}, "structure": {"cell": {"a": 4.25, "c": 21.191}, "sites": [["Ca", "3a", 0, 0, 0], ["Eu", "3a", 0, 0, 0.4736], ["P", "3a", 0, 0, 0.7343], ["Br", "3a", 0, 0, 0.239]], "relaxed_in": "r²SCAN+rVV10", "before_relaxation": {"source": "a calculated one from the Open Quantum Materials Database", "space_group": "R3m", "cell": {"a": 4.278, "c": 21.513}, "sites": [["Ca", "3a", 0, 0, 0], ["Eu", "3a", 0, 0, 0.4707], ["P", "3a", 0, 0, 0.7322], ["Br", "3a", 0, 0, 0.2348]]}}, "notes_on_the_results": {"notes": ["The states at the Fermi level are averaged over about 0.1 eV. Its bands overlap so little that this average may be what gives it most of them, so they and the Sommerfeld coefficient are only rough.", "Through its 3 P and 3 Br, Ca shares edges with 6 Ca and 6 Eu, and corners with 6 Eu. Through its 3 P and 3 Br, Eu shares edges with 6 Ca and 6 Eu, and corners with 6 Ca.", "The formation energy is relative to fcc Ca, distorted bcc Eu (antiferromagnetic in r²SCAN+rVV10), black P (measured enthalpies usually start from red P or else from white P, which lies higher) and solid Br₂.", "The magnetic order is undecided, since the lowest states are too close to rank with confidence.", "It has no gap, as the valence and conduction bands overlap, by at least 0.04 eV. r²SCAN puts europium's filled 4f states too high, which often closes a gap, and then makes its magnetic order unreliable. In that functional the crystal's electrons nearly fill whole bands, so the real one may well be a semiconductor.", "r²SCAN+rVV10 can choose the wrong magnetic order in a metal."], "on_the_method": {"known_error": "On compounds with a large volume per atom in our tests, it missed measured formation enthalpies by 0.06 eV per atom and volumes by 1.7% on average. Its competing phases and elements may have used any of our builds. Put on one zero, their energies agreed within 0.13 meV per atom in nine of ten, but about one magnetic run in fifty ended in another state."}}, "run_times": {"relaxation_and_ground_state": ["The learned potential PET-OMat, first guess at the structure, which DFT may not use (4 atoms): 11 s on 4 vCPUs (AMD EPYC).", "r²SCAN+rVV10 single point, 4 runs (4 atoms, spin-polarised): from 8 s (108 k-points) to 21 s (800 k-points, light settings) on 4 vCPUs (Intel Xeon), summing to 63 s.", "r²SCAN+rVV10 single point, 6 runs (spin-polarised): from 9 s (8 atoms, 256 k-points, light settings) to 48 s (16 atoms, 200 k-points, light settings) on 16 vCPUs (Intel Xeon), summing to 2.4 min.", "r²SCAN+rVV10 relaxation, 2 runs (4 atoms, spin-polarised, 5 steps): 10 s (392 k-points) and 34 s (2,048 k-points) on 16 vCPUs (Intel Xeon).", "r²SCAN+rVV10 single point with band energies, 3 runs (4 atoms, 2,048 k-points, spin-polarised): from 23 s (bands at 8 k-points) to 25 s (bands at 213 k-points) on 16 vCPUs (Intel Xeon), summing to 72 s.", "Together these used 74 vCPU-minutes."]}}